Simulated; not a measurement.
{"formula": "NaPdNp2Se4", "space_group": "Cmcm", "property": "relaxed structure and formation energy", "method": {"name": "r²SCAN", "program": "dft", "known_error": "On compounds of Pa to Cm in our tests, with or without rVV10, it missed over 50 measured formation enthalpies by 0.07 to 0.08 eV per atom and 147 volumes by 2.2% on average."}, "notes": ["A learned potential took the relaxation's first steps, and DFT finished it. No distortion of lower symmetry was looked for, except any that an order of spins or orbitals brings, so the crystal may be unstable against one.", "The values with spin–orbit coupling rest on a further run, with no atom moved and the spins started along c. All the others leave it out. With Pa to Cm we haven't tested the coupling's effect on the formation energy against measurement, and it can differ much between functionals and between programs.", "The hull is built from a list of measured and predicted phases of these elements, in the same method. Most of those were relaxed by a learned potential and then loosely by DFT, which in a few left the potential's cell as it was.", "In our tests the cohesive energies of 22 transition metals missed by 0.4 eV per atom on average, and a compound carries its elements' errors in proportion.", "In our tests the cohesive energies of Th to Cm missed by up to 1 eV per atom.", "The states at the Fermi level are averaged over about 0.1 eV.", "A label such as Se1 counts that element's sites, in the structure's order.", "Our list of phases has no other structure of this formula, so none was compared.", "A partly filled 5f shell has several states in r²SCAN, and a calculation can end in one that is up to 0.1 eV per atom above the lowest, with another gap and another ranking of the magnetic orders. In our tests, r²SCAN's volumes for metals with moments on uranium, plutonium or americium ran from 6% too small to 15% too large.", "The moments on neptunium are the spins alone, without the orbital moment, which opposes the spin and is usually as large or larger. The real moments on neptunium, and their order, may be quite different, and in many such metals they vanish.", "Neptunium has no stable isotope, so this crystal is radioactive.", "DFT can miss strong correlation in the 5f bands of neptunium, so the real states at the Fermi level may be quite different.", "r²SCAN can give a metal moments that are too large, or that the real one lacks, and can choose the wrong order."], "structure": {"cell": {"a": 4.125, "b": 13.808, "c": 14.428}, "sites": [["Na", "4c", 0, 0.1215, 0.25], ["Pd", "4c", 0, 0.8474, 0.25], ["Np", "8f", 0, 0.3656, 0.0705], ["Se", "4a", 0, 0, 0], ["Se", "4c", 0, 0.4551, 0.25], ["Se", "8f", 0, 0.2743, 0.6135]], "relaxed_in": "r²SCAN", "before_relaxation": {"source": "a calculated one from the Alexandria database", "space_group": "Cmcm", "cell": {"a": 4.087, "b": 13.494, "c": 14.475}, "sites": [["Na", "4c", 0, 0.1238, 0.25], ["Pd", "4c", 0, 0.8382, 0.25], ["Np", "8f", 0, 0.3672, 0.0707], ["Se", "4a", 0, 0, 0], ["Se", "4c", 0, 0.4531, 0.25], ["Se", "8f", 0, 0.275, 0.6084]]}}, "values": {"formation_energy_eV_per_atom": -1.509, "energy_above_hull_meV_per_atom": 53, "cohesive_energy_eV_per_atom": 4.51, "band_gap_eV": 0.0, "states_at_fermi_level_per_eV_per_atom": 0.43, "unenhanced_sommerfeld_coefficient_mJ_per_K2_per_mol_of_atoms": 1.0, "density_g_per_cm3": 7.43, "volume_Å3_per_atom": 25.68, "magnetic_order": "ferromagnetic", "kind_of_order_is_decided_in_this_method": true, "net_moment_μB_per_formula_unit": 7.19, "formation_energy_with_spin_orbit_eV_per_atom": -1.47, "band_gap_with_spin_orbit_eV": 0.0, "states_at_fermi_level_with_spin_orbit_per_eV_per_atom": 0.45, "dimensions_of_bonding": 3, "is_polar": false, "nearest_neighbours_Å": {"Pd–Se": 2.54, "Np–Se": 2.87, "Na–Se": 3.09}, "neighbours": {"Na": "6 Se (2 at 3.09 and 4 at 3.19 Å) [NaSe₆ trigonal prism]", "Pd": "4 Se (2 at 2.54 and 2 at 2.59 Å) and 4 Np at 3.32 Å [PdSe₄ tetrahedron, angles 99 to 112°]", "Np": "6 Se at 2.87 to 2.96 Å and 2 Pd at 3.32 Å [NpSe₆ octahedron, angles 85 to 95°]", "Se1": "4 Np at 2.96 Å", "Se2": "2 Pd at 2.54 Å (108° apart), 2 Np at 2.87 Å and 2 Na at 3.09 Å", "Se3": "1 Pd at 2.59 Å, 3 Np (2 at 2.89 and 1 at 2.94 Å) and 2 Na at 3.19 Å"}, "shortest_distances_of_other_pairs_Å": {"Na–Pd": 3.74}, "lowest_mixture_of_other_formulas": [{"formula": "NaNpSe2", "space_group": "R-3m", "share_of_atoms": 0.5, "formation_energy_eV_per_atom": -1.793, "structure_is_from": "OQMD"}, {"formula": "Np2Se3", "space_group": "Pnma", "share_of_atoms": 0.312, "formation_energy_eV_per_atom": -1.964, "structure_is_by_analogy": true}, {"formula": "Pd7Se4", "space_group": "P2_12_12", "share_of_atoms": 0.153, "formation_energy_eV_per_atom": -0.302, "structure_is_from": "the Materials Project"}, {"formula": "Pd4Se", "space_group": "P-42_1c", "share_of_atoms": 0.035, "formation_energy_eV_per_atom": -0.174, "structure_is_from": "the Materials Project"}], "energy_above_that_mixture_meV_per_atom": 53}, "notes_on_the_results": {"notes": ["Through its 6 Se, Na shares faces with 2 Na, edges with 3 Pd and 2 Np, and corners with 2 Pd and 12 Np. Through its 4 Se, Pd shares edges with 3 Na and 4 Np, and corners with 2 Na, 2 Pd (Pd–Se–Pd 108°) and 2 Np. Through its 6 Se, Np shares edges with 1 Na, 2 Pd and 5 Np, and corners with 6 Na, 1 Pd and 3 Np (Np–Se–Np 129 to 180°).", "The formation energy is relative to bcc Na, fcc Pd (ferromagnetic in r²SCAN, unlike the real metal; the moments lower that metal by about 10 meV per Pd atom), α-Np and trigonal Se."]}, "run_times": {"relaxation_and_ground_state": ["The learned potential PET-OMat, first guess at the structure, which DFT may not use (16 atoms): 8 s on 4 vCPUs (AMD EPYC).", "r²SCAN single point, 16 runs (spin-polarised): from 53 s (16 atoms, 180 k-points, light settings) to 43 min (64 atoms, 40 k-points, light settings) on 16 vCPUs, summing to 2.1 h.", "r²SCAN single point, 2 runs (32 atoms, 90 k-points, spin-polarised, light settings): 18 to 22 min each on 32 vCPUs (Intel Xeon).", "r²SCAN relaxation, with its SCF unconverged (16 atoms, 96 k-points, spin-polarised): 93 s on 16 vCPUs (AMD EPYC).", "r²SCAN relaxation, 2 runs (16 atoms, spin-polarised): 14 min (240 k-points, 5 steps) and 38 min (96 k-points, 7 steps) on 16 vCPUs (Intel Xeon).", "r²SCAN single point, with its SCF unconverged, 2 runs (32 atoms, 90 k-points, spin-polarised, light settings): 4.7 to 27 min each on 16 vCPUs.", "r²SCAN single point with band energies, 3 runs (16 atoms, 240 k-points, spin-polarised): from 2.4 min (bands at 7 k-points) to 4.1 min (bands at 130 k-points) on 32 vCPUs (Intel Xeon), summing to 10 min.", "r²SCAN single point with density of states (16 atoms, 54 k-points, 432-point k-mesh for the density of states, spin-polarised): 7.1 min on 16 vCPUs (Intel Xeon).", "r²SCAN+SOC single point with density of states (16 atoms, 54 k-points, 432-point k-mesh for the density of states): 76 min on 16 vCPUs (Intel Xeon).", "Together these used 105 vCPU-hours."]}}